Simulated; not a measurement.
{"formula": "MgCrV3S8", "space_group": "R3m", "property": "plasma frequency and Fermi velocity", "method": {"name": "r²SCAN", "program": "The DFT code and BoltzTraP2 26.3.1", "known_error": "In our tests on 28 metals, its plasma frequencies missed the measured ones by 13% in the median and were mostly too high, most of all in the magnets Fe and FeSn, at 1.7 and 2.6 times the measured."}, "notes": ["BoltzTraP2 interpolated the bands from 231 irreducible k-points. The sums over the Fermi surface are at 300 K, without spin–orbit coupling. The plasma frequency is Drude's, unscreened. All electrons are taken to have one mean free path λ, which isn't calculated. Correlations that make electrons heavier are left out.", "These are the figures of the magnetic order that is given, and can change much with that order.", "The remaining notes are on the crystal's structure and ground state.", "Without a U, r²SCAN can turn an insulating sulfide or selenide with moments into a metal, as r²SCAN did GaV₄S₈ in our tests, though most such metals had no gap in HSE06 either.", "r²SCAN can give a metal moments that are too large, or that the real one lacks, and can choose the wrong order."], "caution": "The crystal's structure or ground state is in some doubt; see the notes after the results.", "values": {"plasma_frequency_eV": 0.89, "rms_fermi_velocity_1e5_m_per_s": 1.11, "resistivity_times_mean_free_path_1e-16_ohm_m2": 72.2, "lowest_plasma_frequency_eV": 0.7, "highest_plasma_frequency_eV": 1.18, "resistivity_times_mean_free_path_along_best_axis_1e-16_ohm_m2": 45.6, "resistivity_times_mean_free_path_along_worst_axis_1e-16_ohm_m2": 102, "spin_polarisation_of_current_percent": 100}, "structure": {"cell": {"a": 6.945, "c": 17.455}, "sites": [["Mg", "3a", 0, 0, 0], ["Cr", "3a", 0, 0, 0.3707], ["V", "9b", 0.1861, 0.8139, 0.1995], ["S", "3a", 0, 0, 0.1355], ["S", "3a", 0, 0, 0.6194], ["S", "9b", 0.1621, 0.8379, 0.454], ["S", "9b", 0.1826, 0.8174, 0.9466]], "relaxed_in": "r²SCAN", "starting_structure": "a calculated one from the Materials Project"}, "ground_state": {"method": "r²SCAN", "program": "dft", "energy_above_hull_meV_per_atom": 39, "magnetic_order": "ferromagnetic", "kind_of_order_is_decided_in_this_method": false}, "notes_on_the_results": {"notes": ["The plasma frequency is 0.70 eV in the ab plane and 1.18 along c, with a root mean square of 0.89.", "The resistivity times λ is 102 × 10⁻¹⁶ Ω m² in the ab plane and 45.6 along c, with a harmonic mean of 72.2.", "The mean plasma frequency is 0.89 eV for the majority spin and 0.00 eV for the minority spin, which add in squares. In these sums the two spins have 0.46 and 0.00 states per eV and atom. With one relaxation time, the current's spin polarisation is 100%, in favour of the majority spin.", "The remaining notes are on the crystal's structure and ground state.", "The magnetic order is undecided, since the lowest states are too close to rank with confidence."]}, "run_times": {"this_property": ["r²SCAN single point with band energies, 5 runs (13 atoms, 8×8×8 k-mesh, spin-polarised): from 32 s (bands at 44 k-points) to 2.8 min (bands at 320 k-points) on 16 vCPUs (AMD EPYC), summing to 6.9 min.", "BoltzTraP2, band interpolation and Boltzmann transport, 3 runs (13 atoms, 6 bands): from 4 s (44 irreducible k-points) to 5 s (231 irreducible k-points) on 4 vCPUs (Intel Xeon), summing to 13 s.", "Together these used 1.9 vCPU-hours."]}}